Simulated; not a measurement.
{"formula": "Zr6Ru5Al7", "space_group": "P6_3/mcm", "property": "electric field gradients and quadrupole couplings", "method": {"name": "r²SCAN", "program": "dft", "known_error": "In our tests on 74 crystals, 83 quadrupole couplings of various elements lay typically 10% from the measured ones, and within 25% four times in five, though small ones can be far off."}, "notes": ["The gradients are for atoms at rest. Vzz is the tensor's principal value of largest size. A coupling is the size of eQVzz/h, for the isotope's tabulated quadrupole moment Q (Stone, IAEA, INDC(NDS)-0833, 2021). A site's number counts its element's sites in the structure's order."], "caution": "Some of these results are doubtful; see the notes after them.", "values": {"sites": {"Zr": {"Vzz_1e21_V_per_m2": 3.69, "asymmetry": 0.47, "isotope": "91Zr", "quadrupole_coupling_size_MHz": 15.7, "highest_NQR_line_MHz": 4.53}, "Ru1": {"Vzz_1e21_V_per_m2": null}, "Ru2": {"Vzz_1e21_V_per_m2": 4.01, "asymmetry": 0.45, "isotope": "101Ru", "quadrupole_coupling_size_MHz": 44.6, "highest_NQR_line_MHz": 12.9}, "Al1": {"Vzz_1e21_V_per_m2": -1.29, "asymmetry": 0.0, "Vzz_axis": "along c", "isotope": "27Al", "quadrupole_coupling_size_MHz": 4.57, "highest_NQR_line_MHz": 1.37}, "Al2": {"Vzz_1e21_V_per_m2": 2.49, "asymmetry": 0.1, "Vzz_axis": "at right angles to c", "isotope": "27Al", "quadrupole_coupling_size_MHz": 8.83, "highest_NQR_line_MHz": 2.64}}}, "structure": {"cell": {"a": 9.171, "c": 8.275}, "sites": [["Zr", "12k", 0.3245, 0, 0.0519], ["Ru", "4d", "1/3", "2/3", 0], ["Ru", "6g", 0.8263, 0, 0.25], ["Al", "2b", 0, 0, 0], ["Al", "12j", 0.1677, 0.6709, 0.25]], "relaxed_in": "r²SCAN", "starting_structure": "a guess, made by putting other elements into another crystal's structure, and relaxing or resizing it with learned potentials"}, "ground_state": {"method": "r²SCAN", "program": "dft", "energy_above_hull_meV_per_atom": 0, "magnetic_order": "none"}, "notes_on_the_results": {"notes": ["In 10²¹ V/m², Vzz comes out as +0.23 (asymmetry 0.00) at Ru1. That isn't given as a value, since it changes much with the k-points.", "By Löwdin's projections, Al1's p orbital along the axis of Vzz holds 0.83 electrons, and the two across it 0.83 each on average; Al2's p orbital along the axis of Vzz holds 0.76 electrons, and the two across it 0.84 each on average. These counts move charge from anions to cations, so they compare only between sites with like neighbours, and to about 0.03 electron. In our tests an imbalance of under 0.2 electron followed the gradient poorly.", "At Zr and Ru2, a coarser mesh of k-points may change the gradient by up to a quarter, or by 0.04 × 10²¹ V/m² where it is small."]}, "run_times": {"this_property": ["r²SCAN single point with electric field gradients, 2 runs (36 atoms): 17 s (5×5×5 k-mesh) and 37 s (252 k-points) on 16 vCPUs (Intel Xeon).", "r²SCAN single point (36 atoms, 6×6×6 k-mesh): 56 s on 16 vCPUs (Intel Xeon).", "Together these used 29 vCPU-minutes."]}}